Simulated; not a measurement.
{"material": "A free film of monoclinic (P2₁/c) ZrO2 with (-101) faces, 8 layers of cations thick, at +3% biaxial strain, bare", "series": ["A free film of monoclinic (P2₁/c) ZrO2 with (-101) faces, 8 layers of cations thick, bare. What changes is the strain.", "A free film of a compound in the phase monoclinic (P2₁/c) with (-101) faces, 8 layers of cations thick, at +3% biaxial strain, bare. What changes is the compound.", "A free film of ZrO2 with faces that come from the fluorite cube's {110}, 8 layers of cations thick, at +3% biaxial strain, bare. What changes is the phase and its face."], "method": "Plane-wave PAW DFT in VASP 6.6.1, with static nuclei and a 600 eV cutoff, on a neutral periodic film of Zr16O32 with 14 Å of vacuum and a dipole correction. It was cut from the crystal's r²SCAN+rVV10 structure (indexed on a cell of 5.130, 5.234 and 5.291 Å at 90.0°, 99.1° and 90.0°), with a face of 5.391 × 6.963 Å at 90.0°. Energies are on a 2×1 k-mesh that is shifted off Γ. Levels are on a 2×2 one with Γ, which can miss a band's edge, and so are HSE06's energies, as differences from r²SCAN+rVV10's. One-shot HSE06 is HSE06's energy and levels on r²SCAN+rVV10's orbitals, without self-consistency. There is no vibrational energy, substrate or electrode. The learned potential PET-MAD, with an electrostatic term of ours, relaxed 237 arrangements of a face on 1 cut between the layers of cations, with the inside held, and then 10 whole films. It also relaxed 6 starts made from the forms that like films take at another thickness or strain, in a smaller cell or in a like compound. With steps from PET-MAD, r²SCAN+rVV10 relaxed 1 structure. No larger cell was searched, and no other phase unless this film or a like one fell into it. Every atom was free, with no symmetry. The other functionals' values are single points on that structure and on its crystal's. By our own marks, a film keeps its phase if at most a twentieth of its middle layers' bonds break, as few are new, and as vectors they lie within 0.42 Å of the crystal's on average. A bond that moves by over 1.2 Å counts as broken.", "known_errors": ["r²SCAN+rVV10's bare surface energies, as means over Wulff shapes, against 17 measured on oxides, nearly all by calorimetry on powders: 28% off on average (our mark is 25%), and 7 are too large in size; the changes between them are 79% off (mark 50%), and 37 of 49 go the right way. This missed our marks. The measurements disagree too: monoclinic ZrO2 has 3.45 J/m² by its heat of solution (Radha et al., 2009), and 1.93 by that of adsorbing water (Drazin and Castro, 2015).", "r²SCAN+rVV10's shifts of the outer atoms, against 18 from diffraction on TiO2, Al2O3, MgO and ZnO: 64% off on average (our mark is 40%), and 12 are too large in size; 16 of 18 have the right sign. This missed our marks.", "The crystals' ionisation energies in HSE06, one-shot or self-consistent, against 9 from photoemission on oxides and GaN: 7% off on average (our mark is 10%), and 3 are too large in size; the changes between them are 71% off (mark 50%), and 24 of 27 go the right way. This missed our marks.", "A search with twice the effort, from another seed, found a lower form, by over 0.02 J/m², in 0 of 40 bare films that keep their phase. The largest gain was 0.00 J/m², or 0% of their mean surface energy.", "The records give the forms so found, but a film with no such start may have missed as much.", "In PBEsol, Quantum ESPRESSO's energies for each area differ from VASP's by 1.1% on average, in 82 of our bare films.", "On average over the 319 of our bare ZrO2 films that had both, one-shot HSE06 differs from self-consistent HSE06 by 0.2% in the energy for each area, +0.05 eV (+0.6%) in the ionisation energy and +0.12 eV (+2.4%) in the gap."], "thickness_at_the_crystal's_density_nm": 1.53, "r²SCAN+rVV10_phase": "Of the 78 bonds that its middle has as cut, it has broken 0, and it has made 0 new. As vectors they lie 0.20 Å from the crystal's. The coordination there is 6.8. So it keeps its phase.", "energies": {"about": "The film's energy over that of its crystal under the same strain, for the area of its two faces, so it's their mean.", "surface_energy_J_per_m2": {"r²SCAN+rVV10": 1.481, "r²SCAN": 1.301, "PBEsol": 1.178, "LDA": 1.324, "one-shot HSE06": 1.2, "HSE06": 1.2, "spread_as_percent_of_the_main_value": 20}, "the_compound's_usual_phase": "monoclinic (P2₁/c)", "the_film's_energy_over_that_phase's_crystal_meV_per_cation": {"r²SCAN+rVV10": 503.1, "r²SCAN": 444.7, "PBEsol": 428.7, "LDA": 504.6, "one-shot HSE06": 437.4, "HSE06": 437.1}, "its_own_crystal's_part_of_that_meV_per_cation": {"r²SCAN+rVV10": 69.5, "r²SCAN": 63.7, "PBEsol": 83.9, "LDA": 116.8, "one-shot HSE06": 85.9, "HSE06": 85.8}}, "r²SCAN+rVV10_stress": {"about": "The film's stress beyond its crystal's, as the mean of its two faces. It's positive where a face would shrink, and x is along the cell's first axis.", "surface_stress_N_per_m": {"xx": -4.63, "yy": 0.91, "xy": -0.02}, "the_crystal's_own_GPa": {"xx": 11.36, "yy": 9.85, "xy": 0.02}}, "levels_eV": {"the_top's_vacuum_over_the_bottom's": {"r²SCAN+rVV10": 0.0, "r²SCAN": 0.0, "PBEsol": 0.0, "LDA": 0.0, "HSE06": 0.0}, "about_the_edges": "Against the vacuum beside each face. The film's own edges are its last filled and first empty levels, wherever in the film they lie. The crystal's edges are those of the bulk, placed by the mean potential at the middle layers' cations, so they leave out surface states and confinement.", "the_film's_own_edges": {"r²SCAN+rVV10": {"top": {"ionisation_energy": 6.54, "electron_affinity": 2.13}, "bottom": {"ionisation_energy": 6.54, "electron_affinity": 2.13}, "gap": 4.41}, "one-shot HSE06": {"top": {"ionisation_energy": 7.29, "electron_affinity": 1.68}, "bottom": {"ionisation_energy": 7.29, "electron_affinity": 1.68}, "gap": 5.61}, "HSE06": {"top": {"ionisation_energy": 7.2, "electron_affinity": 1.71}, "bottom": {"ionisation_energy": 7.2, "electron_affinity": 1.71}, "gap": 5.49}}, "the_crystal's_edges": {"r²SCAN+rVV10": {"top": {"ionisation_energy": 6.54, "electron_affinity": 2.36}, "bottom": {"ionisation_energy": 6.54, "electron_affinity": 2.36}, "gap": 4.18}, "one-shot HSE06": {"top": {"ionisation_energy": 7.27, "electron_affinity": 1.9}, "bottom": {"ionisation_energy": 7.27, "electron_affinity": 1.9}, "gap": 5.37}, "HSE06": {"top": {"ionisation_energy": 7.17, "electron_affinity": 1.9}, "bottom": {"ionisation_energy": 7.17, "electron_affinity": 1.9}, "gap": 5.27}}}, "r²SCAN+rVV10_structure": {"about": "Coordinations are Hoppe's effective ones, with their weighted bond lengths. An anion's charge is Bader's, with its hydrogens'. A face's anions are those down to 1.2 Å under its outer layer of cations.", "space_group_within_0.05_A": "P2_1", "its_cut_leaves_two_like_faces": true, "the_crystal": {"coordination": 6.6, "bond_A": 2.162, "bader_charge_e": 2.68, "anions": ["4 O on 3 cations at 2.12 Å, -1.32 e", "4 O on 4 cations at 2.23 Å, -1.36 e"]}, "layers_of_cations_from_the_top": {"coordination": [4.8, 6.5, 6.9, 6.6, 6.6, 6.9, 6.5, 4.8], "bond_A": [2.055, 2.155, 2.187, 2.159, 2.159, 2.187, 2.155, 2.054], "bader_charge_e": [2.6, 2.66, 2.67, 2.68, 2.68, 2.67, 2.66, 2.6]}, "spacings_between_them_A": [1.67, 1.809, 1.929, 1.816, 1.929, 1.809, 1.67], "their_changes_from_the_crystal's_percent": [-12.8, -5.6, 0.7, -5.2, 0.7, -5.6, -12.8], "each_face's_anions_and_any_foreign_ones_inside": {"top": ["1 O on 2 cations at 2.02 Å, -1.31 e", "3 O on 3 cations at 2.13 Å, -1.31 e"], "bottom": ["1 O on 2 cations at 2.02 Å, -1.31 e", "3 O on 3 cations at 2.13 Å, -1.31 e"]}, "cell_A": [[5.391, 0.0, 0.0], [0.0, 6.963, 0.0], [0.0, 0.0, 28.5]], "fractional_positions": {"O": "0.0074 0.7906 0.7536; 0.7530 0.3279 0.7357; 0.2203 0.2834 0.7246; 0.6050 0.0176 0.6981; 0.7194 0.6071 0.6717; 0.0983 0.9486 0.6662; 0.2471 0.5655 0.6645; 0.8732 0.2924 0.6382; 0.3942 0.1541 0.6205; 0.7493 0.8606 0.6025; 0.2381 0.7933 0.5897; 0.6320 0.5366 0.5687; 0.1263 0.3891 0.5620; 0.7431 0.1217 0.5382; 0.2573 0.0593 0.5279; 0.8667 0.7944 0.5036; 0.3664 0.6386 0.4964; 0.7573 0.3737 0.4721; 0.2432 0.3112 0.4618; 0.6263 0.0437 0.4379; 0.1317 0.8962 0.4312; 0.7380 0.6396 0.4103; 0.2494 0.5724 0.3975; 0.8943 0.2787 0.3795; 0.3732 0.1407 0.3617; 0.7469 0.8674 0.3355; 0.5986 0.4841 0.3338; 0.2192 0.8259 0.3282; 0.1048 0.4154 0.3019; 0.7204 0.1495 0.2753; 0.2529 0.1051 0.2643; 0.5068 0.6423 0.2464", "Zr": "0.9584 0.0533 0.7232; 0.9949 0.5374 0.7199; 0.5135 0.3176 0.6752; 0.4565 0.8333 0.6508; 0.9536 0.5746 0.6048; 0.0377 0.0898 0.5943; 0.5336 0.8368 0.5379; 0.4629 0.3385 0.5257; 0.9629 0.0945 0.4742; 0.0336 0.5961 0.4620; 0.5377 0.3431 0.4057; 0.4535 0.8584 0.3952; 0.9566 0.5998 0.3492; 0.0133 0.1154 0.3248; 0.4948 0.8956 0.2800; 0.4582 0.3796 0.2767"}}, "run_times": ["a crystal's r²SCAN+rVV10 relaxation in VASP, with steps from PET-MAD, 10 runs (12 to 24 atoms): 274 to 1,537 s each on 16 vCPUs (AMD EPYC, Intel Xeon).", "a crystal's r²SCAN+rVV10 relaxation in VASP, with steps from PET-MAD, 3 runs (12 atoms): 330 to 512 s each on 8 vCPUs (AMD EPYC, Intel Xeon).", "a search of the faces with the learned potential PET-MAD, 2 runs (48 atoms): 176 to 250 s each on 16 vCPUs (Intel Xeon).", "a film's r²SCAN+rVV10 relaxation in VASP, with steps from PET-MAD (48 atoms): 579 s on 16 vCPUs (Intel Xeon).", "relaxations with the learned potential PET-MAD (48 atoms): 58 s on 8 vCPUs (AMD EPYC).", "a film's single points in VASP, in r²SCAN+rVV10, r²SCAN, PBEsol and the LDA, with Bader's charges by critic2 (48 atoms): 639 s on 16 vCPUs (AMD EPYC).", "a film's one-shot HSE06 single point in VASP, after one in r²SCAN+rVV10 (48 atoms): 768 s on 16 vCPUs (AMD EPYC).", "a film's HSE06 single point in VASP, after one in r²SCAN+rVV10 (48 atoms): 4,658 s on 32 vCPUs (AMD EPYC).", "a crystal's single points in VASP, in r²SCAN+rVV10, r²SCAN, PBEsol and the LDA, with Bader's charges by critic2, 2 runs (12 atoms): 128 to 153 s each on 8 vCPUs (AMD EPYC, Intel Xeon).", "a crystal's one-shot HSE06 single point in VASP, after one in r²SCAN+rVV10, 3 runs (12 atoms): 105 to 197 s each on 8 vCPUs (AMD EPYC, Intel Xeon).", "a crystal's HSE06 single point in VASP, after one in r²SCAN+rVV10, 2 runs (12 atoms): 880 to 1,122 s each on 16 vCPUs (AMD EPYC).", "a crystal's single points in VASP, in r²SCAN+rVV10, r²SCAN, PBEsol and the LDA, with Bader's charges by critic2 (12 atoms): 179 s on 16 vCPUs (AMD EPYC).", "a crystal's HSE06 single point in VASP, after one in r²SCAN+rVV10 (12 atoms): 1,148 s on 32 vCPUs (AMD EPYC)."]}